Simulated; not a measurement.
{"material": "amorphous Sn₆₉W₁₆Zn₁₅ oxide", "family": "amorphous oxide semiconductors", "design": {"base": "Sn", "second": "Zn", "second_percent": 15, "third": "W", "third_percent": 16, "fourth": null, "fourth_percent": 0}, "nominal_atomic_percent": {"O": 66.78, "Sn": 22.92, "W": 5.32, "Zn": 4.98}, "method": "The learned potential PET-MAD-S 1.6 cooled 6 melts of about 100 atoms (starting temperature 3300 to 3600 K) at 73 to 79 K/ps, with its pressure corrected to DFT's, to 45% of their starting temperature, and then to 300 K in a few ps. r²SCAN+rVV10 then relaxed each glass's atoms and volume at 0 K. Springs kept the hot anions from pairing. So fast a quench leaves more disorder than a real glass has, and the composition may really crystallise or unmix. VASP then calculated the cells in r²SCAN+rVV10 at one k-point, without spin. A cell counts as relaxed if no force is over 0.15 eV/Å. A learned potential proposes how the ions follow a strain or a field, and directions in which it slides are pinned. That can leave one cell's modulus a fifth too high. The moduli are Voigt's averages, an upper bound. Neighbours are counted within 1.32 times the cation's usual distance to its three nearest anions, and their means are over the cations. The mean bond length averages each kind of bond's median. The formation energy is from the elements' crystals and molecules, whose runs had their own cutoff and k-meshes, with no correction. The electrons' responses are plain r²SCAN's. ε∞ is from our DFT code, by perturbation theory on a 3×3×3 mesh, with the cells as VASP had relaxed them. The ions' part of κ is VASP's, with Born charges from a finite field at one k-point. The spectrum is VASP's, of independent electrons on a 3×3×3 mesh, with the empty bands raised by HSE06's shift. Tauc's line is fitted where α is 30,000 to 200,000 per cm, and no gap is given where it ends well below the cells' lowest transitions. The index is at 633 nm, from our DFT code's ε∞, with that spectrum's dispersion.", "check_against_measurements": {"summary": "Against measurements on dense films and bulk glasses of oxides and oxynitrides, this method's mean error, and its root-mean-square error in a change, were: density 1% low and 5% (45 cases); Young's modulus 18% low and 21% (29 cases); index 1% high and 3% (34 cases); dielectric constant κ 3% low and 37% (76 cases); Tauc gap 13% low and 23% (31 cases, and 1 with no value). Over amorphous materials of all sorts, they were 1% high and 2% for 50 bond lengths, and 1% high and 13% for 53 coordination numbers. No formation energy or thermal conductivity was compared. Those cases had ε∞ from VASP's finite field at one k-point, so the index and κ with our DFT code's ε∞ haven't been compared with measurements.", "properties": {"density": {"bar": "met", "least_change_taken_as_resolved": "12%"}, "Young's modulus": {"bar": "missed, with an error in a change of 21% (23% among films), against a bar of 11% and 64% for predicting no change", "least_change_taken_as_resolved": "26%"}, "refractive index": {"bar": "missed, with an error in a change of 4.1% among films, against a bar of 3.5% and 19% for predicting no change", "least_change_taken_as_resolved": "7%"}, "dielectric constant κ": {"bar": "missed, with an error in a change of 37% (45% among films), against a bar of 15% and 90% for predicting no change", "least_change_taken_as_resolved": "57%"}, "mean bond length": {"bar": "missed, with an error in a change of 2.7% among films, against a bar of 2% and 22% for predicting no change", "least_change_taken_as_resolved": "4%"}, "mean coordination number": {"bar": "missed, with an error in a change of 13% (15% among films), against a bar of 10% and 69% for predicting no change", "least_change_taken_as_resolved": "17%"}}}, "density_g_per_cm3": {"mean": 6.37, "standard_error": 0.116, "cells": 6}, "youngs_modulus_gpa": {"mean": 102.517, "standard_error": 6.436, "cells": 6}, "refractive_index": {"mean": 2.075, "standard_error": 0.019, "cells": 4}, "static_dielectric_constant": {"mean": 13.6, "standard_error": 0.49, "cells": 4}, "tauc_gap_ev": {"mean": 3.151, "standard_error": 0.057, "cells": 4}, "mean_coordination": {"mean": 5.5, "standard_error": 0.052, "cells": 6}, "mean_bond_length_angstrom": {"mean": 2.019, "standard_error": 0.004, "cells": 6}, "formation_energy_ev_per_atom": {"mean": -1.803, "standard_error": 0.008, "cells": 6}, "reuss_lower_bound_on_youngs_modulus_gpa": 92.802, "neighbours": {"O": {"Sn": {"number": 1.988, "median_distance_angstrom": 2.061}, "W": {"number": 0.408, "median_distance_angstrom": 1.835}, "Zn": {"number": 0.341, "median_distance_angstrom": 1.994}}, "Sn": {"O": {"number": 5.79, "median_distance_angstrom": 2.061}}, "W": {"O": {"number": 5.125, "median_distance_angstrom": 1.835}}, "Zn": {"O": {"number": 4.567, "median_distance_angstrom": 1.994}}}, "spectrum": {"note": "Near and below the gap it includes the defect states that so fast a quench leaves.", "photon_energy_ev": [2.2, 2.7, 3.2, 3.7, 4.2, 4.7, 5.2, 5.7, 6.2], "epsilon_2": [0.0, 0.001, 0.048, 0.303, 0.713, 1.321, 1.883, 2.544, 2.972]}, "notes_on_the_results": {"remarks": ["HSE06's highest filled and lowest empty levels at Γ, which may be a defect's, lie 3.14, 2.97, 2.89, 2.73 eV apart in the cells. It puts the six levels on each side of the gap 1.13 eV further apart, on average, than r²SCAN does.", "Tauc's line is fitted to the cells' mean r²SCAN spectrum of independent electrons, raised by that much, where α is 30,000 to 200,000 cm⁻¹. α first reaches 10,000 cm⁻¹ at 3.45 eV and 100,000 cm⁻¹ at 4.50 eV.", "The cells' own indices are 2.040, 2.127, 2.054, 2.078, and those cells' mean density is 6.394 g/cm³."]}, "run_times": ["r²SCAN response to a field in our DFT code, 4 runs (99 to 103 atoms): 30 to 37 s each on one H100."]}